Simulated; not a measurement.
{"formula": "KAg2VCl6", "space_group": "R3", "property": "band gap", "method": {"name": "HSE06, without phonons or spin–orbit coupling", "program": "dft", "known_error": "In our tests on 44 magnetic insulators of 3d metals, HSE06 missed the measured gap, mostly an edge of absorption, by 0.7 eV on average, and was usually too wide."}, "notes": ["The least direct gap is taken within one spin.", "HSE06 can hold up moments and open a false gap in a compound that is really a metal, as many with one d electron or a mixed valence are.", "Coordinates of k are in the reciprocal axes of the conventional cell.", "The remaining notes are on the crystal's structure and ground state.", "r²SCAN+U+rVV10 can choose the wrong magnetic order, or give one to a crystal that really has none."], "caution": "Some of these results are doubtful; see the notes after them.", "structure": {"cell": {"a": 6.83, "c": 18.2}, "sites": [["K", "3a", 0, 0, 0], ["Ag", "3a", 0, 0, 0.1917], ["Ag", "3a", 0, 0, 0.7138], ["V", "3a", 0, 0, 0.5125], ["Cl", "9b", 0.0019, 0.2958, 0.4401], ["Cl", "9b", 0.0699, 0.6971, 0.2586]], "relaxed_in": "r²SCAN+U+rVV10 (U = 1 eV on V)", "starting_structure": "a calculated one from the Alexandria database"}, "values": {"band_gap_eV": 2.35, "gap_type": "indirect, but nearly direct", "valence_top_at": "Γ", "conduction_bottom_at": "zone-boundary point k = (0.5, 0, 0.5)", "least_direct_gap_eV": 2.37, "least_direct_gap_at": "zone-boundary point k = (0, 0.5, 1)", "sizes_of_the_largest_moments_within_atomic_spheres_μB": {"V": 1.76}}, "ground_state": {"method": "r²SCAN+U+rVV10", "program": "dft", "energy_above_hull_meV_per_atom": 49, "band_gap_eV": 1.01, "magnetic_order": "ferromagnetic", "kind_of_order_is_decided_in_this_method": false}, "notes_on_the_results": {"notes": ["Those differ slightly, which adds to the error of any difference between the runs, and can by itself fail a check.", "Both edges belong to the majority spin.", "HSE06's state is the lower of two that were found with the d or f orbitals filled differently, by 71 meV per atom.", "The remaining notes are on the crystal's structure and ground state.", "Started from a learned potential's guess instead, DFT relaxes the crystal into another form, with space group R-3 and 26.53 Å³ per atom, which is 10 meV per atom lower, and which the energy above the hull doesn't count.", "The magnetic order is undecided, since the lowest states are too close to rank with confidence.", "The gap depends on the order: in r²SCAN+U+rVV10 and on the same k-points, another state, with opposed spins and no net moment, has a gap that is 0.08 eV wider."]}, "run_times": {"this_property": ["HSE06 single point with band energies (10 atoms, 3×3×3 k-mesh, bands at 4 k-points, spin-polarised): 2.0 min on 16 vCPUs (Intel Xeon).", "PBEsol+U single point (10 atoms, 16 k-points, spin-polarised): 15 s on 4 vCPUs (Intel Xeon).", "PBEsol+U search for the lowest filling of the orbitals (10 atoms, 16 k-points, spin-polarised, light settings): 2.0 min on 4 vCPUs (Intel Xeon).", "PBEsol+U single point, 3 runs (10 atoms, 16 k-points, spin-polarised): 23 to 28 s each on 4 vCPUs (Intel Xeon), summing to 75 s.", "HSE06 single point with band energies (10 atoms, 3×3×3 k-mesh, bands at 4 k-points, spin-polarised): 2.5 min on 16 vCPUs (Intel Xeon).", "Together these used 86 vCPU-minutes."]}}